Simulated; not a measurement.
{"formula": "C12H12CoN4O4", "space_group": "C2/c", "property": "orbital make-up of the electronic states", "method": {"name": "r²SCAN+rVV10, with Löwdin's projections of the states", "program": "our DFT code", "known_error": "In our tests on 61 crystals, our DFT code and VASP agreed within 0.05 eV on a centre and 1 point on a share nine times in ten, but another choice of orbitals often changes a share by 10 to 60% of itself, and typically moves a centre by 0.1 eV, or by 0.3 for an early metal's d and 0.7 for a metal's p."}, "notes": ["Our DFT code projects the states on free atoms' orbitals, made orthogonal by Löwdin's method, and our own script averages over energy, so counts and shares are approximate.", "A shell's centre is the mean energy of the middle 80% of its filled states, over all its element's atoms, and its marks are the means around their 10% and 90% points. Its count includes its share of the bonds, so a formally empty shell has one too.", "Energies are from the valence-band top, and states are counted down to −12 eV. A shell may have gaps between its marks, so its centre is a mean and needn't be a level. Weight in a distant band can pull a mark far out, and the centre too.", "The shares of the highest filled and the lowest empty state are means over any states that are degenerate with them. Those within 0.3 eV can differ, since a flatter band nearby can outweigh that state.", "The rest of the states lies in shells that aren't named, such as most elements' outer s, or in no orbital, as between the atoms. Most metals' empty p shells aren't projected on, so their neighbours' counts and shares take in part of that weight.", "The remaining notes are on the crystal's structure and ground state.", "Without a U, the gap in r²SCAN+rVV10 of a compound with moments on an open d shell can be several times too narrow.", "r²SCAN+rVV10 can choose the wrong magnetic order, or give one to a crystal that really has none."], "caution": "Some of these results are doubtful; see the notes after them.", "values": {"filled_shells": {"Co 3d": {"electrons_per_atom": 7.2, "centre_eV": -1.9, "lower_mark_eV": -4.8, "upper_mark_eV": -0.1}, "C 2p": {"electrons_per_atom": 2.5, "centre_eV": -5.83, "lower_mark_eV": -9.9, "upper_mark_eV": -2.1}, "O 2p": {"electrons_per_atom": 4.7, "centre_eV": -4.82, "lower_mark_eV": -8.6, "upper_mark_eV": -2.1}, "N 2p": {"electrons_per_atom": 3.8, "centre_eV": -5.65, "lower_mark_eV": -10.0, "upper_mark_eV": -1.4}, "H 1s": {"electrons_per_atom": 0.6, "centre_eV": -7.11, "lower_mark_eV": -10.3, "upper_mark_eV": -4.3}}, "shares_within_0.3_eV_of_the_valence_band_top_percent": {"Co 3d": 85, "O 2p": 6, "C 2p": 4, "N 2p": 3, "the rest": 1}, "shares_within_0.3_eV_of_the_conduction_band_bottom_percent": {"Co 3d": 88, "C 2p": 5, "O 2p": 5, "the rest": 2}, "shares_of_the_highest_filled_state_percent": {"Co 3d": 79, "C 2p": 7, "O 2p": 6, "N 2p": 6, "the rest": 1}, "shares_of_the_lowest_empty_state_percent": {"Co 3d": 86, "C 2p": 6, "O 2p": 5, "the rest": 2}}, "structure": {"cell": {"a": 14.034, "b": 10.635, "c": 8.416, "beta": 94.67}, "sites": [["Co", "4e", 0, 0.1676, 0.25], ["C", "8f", 0.0464, 0.0305, 0.5376], ["C", "8f", 0.0554, 0.3509, 0.0114], ["C", "8f", 0.1078, 0.4248, 0.9164], ["C", "8f", 0.1867, 0.3084, 0.1879], ["C", "8f", 0.205, 0.4421, 0.9622], ["C", "8f", 0.2444, 0.3848, 0.0981], ["O", "8f", 0.0765, 0.1251, 0.4656], ["O", "8f", 0.0846, 0.0174, 0.1617], ["N", "8f", 0.0924, 0.2927, 0.1452], ["N", "8f", 0.2249, 0.2508, 0.3208], ["H", "8f", 0.0204, 0.3357, 0.5181], ["H", "8f", 0.0742, 0.469, 0.8104], ["H", "8f", 0.1808, 0.1039, 0.8615], ["H", "8f", 0.1872, 0.1863, 0.3779], ["H", "8f", 0.2042, 0.2427, 0.6512], ["H", "8f", 0.2499, 0.4976, 0.8906]], "relaxed_in": "r²SCAN+rVV10", "starting_structure": "a measured one from the Crystallography Open Database"}, "ground_state": {"method": "r²SCAN+rVV10", "program": "our DFT code", "energy_above_hull_meV_per_atom": 162, "magnetic_order": "antiferromagnetic"}, "notes_on_the_results": {"notes": ["What a shell has below the lowest energy that is counted, as in the 2s bands of N, O and F, is left out, so its count can be short. That limit may run through a band here, so the marks and centres of N 2p and H 1s may depend on it.", "The remaining notes are on the crystal's structure and ground state.", "Its volume ends 6% smaller than in the measured structure from which it began. The calculation leaves out thermal and zero-point expansion."]}, "run_times": {"this_property": ["Our DFT code, r²SCAN+rVV10 single point with density of states (66 atoms, 3×3×3 k-mesh, 7×7×7 k-mesh for the density of states, spin-polarised): 8.8 min on 16 vCPUs (AMD EPYC)."]}}